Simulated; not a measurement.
{"formula": "SrY2O4", "space_group": "Pnma", "property": "point defect", "of": {"defect": "Zr on Y's site", "site": ["Y", "4c", 0.0771, 0.25, 0.8895]}, "method": {"name": "r²SCAN supercell at one k-point, searched from several starting structures in PBEsol, corrected for its size, and set against HSE06's band edges, with the energies of the states that are stable or nearly so from a larger supercell of 168 atoms", "program": "VASP 6.6.1, with our DFT code for the band edges and the permittivity, and pydefect 0.10.1 for the correction", "known_error": "Twenty donors' levels were 0.15 eV from measured ones on average, but the seven deeper than 0.1 eV were 0.4 off and the worst 1.4; formation energies were 0.5 eV off for Schottky and Frenkel pairs, nearly all in halides, and a like calculation of neutral oxygen vacancies was 0.8 eV off; those tests had no larger supercell."}, "notes": ["Only the nearest neighbours are listed, so longer bonds may be left out. An element's sites are numbered in the order in which the structure lists them. HSE06 often makes so wide a gap too narrow, by a few tenths of an eV or, in the widest, by over 2 eV, so levels may lie further from one edge or both than is given, and one just inside the true gap may be missed. The edges' error also passes into the formation energies of charged states, and of those with a shallow or localised carrier.", "The remaining notes are on the crystal's structure and ground state.", "The gap in r²SCAN is typically 20 to 30% too narrow, by our tests."], "caution": "Some of these results are doubtful; see the notes after them.", "values": {"host_band_gap_eV": 5.31, "stable_charges": [1, 0], "further_charges_may_be_stable": true, "transition_levels": [{"charges": "+1/0", "above_valence_band_eV": 4.78, "below_conduction_band_eV": 0.53, "kind": "electron localised at the defect"}], "formation_energy_with_fermi_level_at_valence_band_top_eV": {"+1": -4.07, "0": 0.71}, "formation_energy_with_fermi_level_in_mid_gap_eV": -1.41, "growth_for_these_energies": {"favours_the_defect": "most", "chemical_potentials_from_elements_at_0_K_eV": {"Zr": -0.04, "Y": -0.76}, "in_equilibrium_with": ["solid Y₂O₃ from the Materials Project", "solid Zr₃O from the Materials Project", "solid SrZrO₃ from the Materials Project"]}, "unpaired_electrons": {"+1": 0, "0": 1}, "capture_of_a_carrier": {"charge_before": 0, "captures": "hole", "zero_phonon_line_eV": 4.78, "relaxation_energy_eV": 1.02, "mean_phonon_energy_meV": 63, "huang_rhys_factor": 16.0, "classical_barrier_to_nonradiative_capture_eV": 3.48, "emission_peak_if_radiative_eV": 3.76, "emission_width_at_300_K_eV": 0.65}}, "structure": {"cell": {"a": 10.072, "b": 3.409, "c": 11.92}, "sites": [["Sr", "4c", 0.2472, 0.25, 0.1496], ["Y", "4c", 0.0769, 0.25, 0.3879], ["Y", "4c", 0.0771, 0.25, 0.8895], ["O", "4c", 0.075, 0.25, 0.5773], ["O", "4c", 0.2886, 0.25, 0.8249], ["O", "4c", 0.3742, 0.25, 0.5199], ["O", "4c", 0.4853, 0.25, 0.2839]], "relaxed_in": "r²SCAN", "starting_structure": "a measured one from the Crystallography Open Database"}, "ground_state": {"method": "r²SCAN", "program": "our DFT code", "energy_above_hull_meV_per_atom": 0, "magnetic_order": "none"}, "notes_on_the_results": {"notes": ["Charges from +1 to −1 were calculated, in a supercell of 84 atoms whose images lie 10.1 Å apart. There, at one mean-value k-point, away from Γ, VASP relaxed 34 defect structures with PBEsol, and then, with r²SCAN, the best at each charge that the defect held. A relaxation stops, often at its first step in the second functional, once it is predicted to gain under 4 meV more in the first or 8 meV in the second, and that gain is counted. One that runs out of steps may have up to 50 meV left. The size correction (after Kumagai and Oba) uses a static permittivity of 17 to 22 by axis. Each of two sites of Y had its own search through the charges. The numbers here are for the site Y2, on which the defect costs least in r²SCAN, to within 0.05 eV, at a charge of 0.", "Aligned by the mean electrostatic potential, HSE06's valence-band top lies 0.75 eV below r²SCAN's, and its conduction-band bottom 0.27 eV above r²SCAN's, whose gap is 4.29 eV with the supercell's settings. Unless it is said below, a deep level stays put while those edges move, so its depth changes by that edge's shift.", "With r²SCAN, VASP also relaxed the states that are stable or nearly so in a larger supercell, of 168 atoms whose images lie 14.4 Å apart, and corrected them likewise. That changed their energies by −0.03 eV at +1 and 0.00 eV at 0 with the electron trapped. The results include those changes, while the structures, the relaxation that follows a capture and any other state's energy are the first cell's. Counting from the valence-band top, the first cell alone gave (+1/0) at 4.74 eV.", "At the level (+1/0) the electron is localised on a single Zr (one with 6 O neighbours). Its energy is taken from the orbital that it fills, in the distorted cell with that orbital empty, since r²SCAN would spread it out, and moves with the conduction-band bottom from r²SCAN to HSE06. It isn't known whether the defect can turn negative, since no starting structure put a second electron into the first one's distortion.", "At a charge of +1, it has 6 O at 2.08 to 2.21 Å, where Y had 6 O at 2.21 to 2.36 Å. At a charge of 0 the defect has the localised electron. 67% of its orbital is on one Zr. The Zr's 6 bonds to O, of 2.08 to 2.21 Å, lengthen by between 0.00 and 0.11 Å.", "At a charge of 0 the defect can capture a hole from the valence-band top, which frees 4.78 eV. The atoms then move, by 1.7 amu^½ Å in mass-weighted distance, and give 1.02 eV to phonons, so the emission peaks at 3.76 eV. Of that relaxation, 0.36 eV is the correction for the cell's size, mostly for the ions' polarisation beyond it. The motion and its forces are only those within the cell. By the forces that set off that motion, the phonons' mean energy is 63 meV, and so the Huang–Rhys factor is 16. That makes the band 0.60 eV wide at half its height in the cold, and 0.65 eV at 300 K. The two states' parabolas cross 3.5 eV up, which is the classical barrier to capture without light. Any error in HSE06's gap passes into these energies. Stiff modes rule the phonons' mean energy, so the Huang–Rhys factor is a lower bound. This isn't the light of a transition within Zr's own d or f shells, which wasn't calculated. The hole is taken from its band's edge, though by this method it first traps itself in this crystal, by 0.48 eV, which would lower the zero-phonon line by as much. In our tests in GaN, this method's emission peaks were 0.15 to 0.9 eV too low.", "Where Zr has a partly filled d or f shell, its levels are less sure, since r²SCAN misplaces such a shell. At a charge of −1 the extra electrons spread widely from each of the search's usual starting structures that settled in PBEsol, whose conduction band lies too low. So four distorted starting structures were relaxed again at a k-point where that band lies 0.69 eV higher. None gave a settled structure with those electrons localised in the gap. A DX centre isn't ruled out.", "The levels on the other site are only for information, and are from r²SCAN's energies in the first supercell, counted from HSE06's valence-band top. On Y1 it costs 0.28 eV more in mid-gap, and has (+1/0) at 4.48 eV.", "Whether the perfect crystal traps an electron as deeply isn't known.", "O₂ is taken as no richer than at 1000 K and 1 bar, and all else is at 0 K. With the Fermi level less than 4.07 eV above the valence-band top its energy is below zero, so it would form until it had pushed the Fermi level back."]}, "run_times": {"this_property": ["Our DFT code, r²SCAN single point (28 atoms, 24 k-points): 5 s on 16 vCPUs (AMD EPYC).", "Our DFT code, HSE06 single point with band energies (28 atoms, 12 k-points, bands at 5 k-points): 2.6 min on 16 vCPUs (AMD EPYC).", "Our DFT code, r²SCAN single point with band energies (28 atoms, 48 k-points, bands at 4 k-points): 25 s on 4 vCPUs (Intel Xeon 6975P-C).", "Our DFT code, r²SCAN DFPT Γ-point phonons, permittivity and Born charges with their ground state (28 atoms, 24 k-points, further k-points of its own for the field's response): 80 s on 16 vCPUs (AMD EPYC).", "pydefect, finite-size charge corrections, 47 runs: 2 to 5 s each on 4 vCPUs (Intel Xeon), summing to 1.8 min.", "Its runs, timed or not, include those on the perfect crystal, and any on an element, but not those behind its hull of competing phases."]}}